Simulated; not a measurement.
{"material": "amorphous Ga₀.₈Sr₀.₂O₁.₄ on 4H-SiC", "family": "amorphous insulators on GaN and silicon carbide", "design": {"channel": "4H-SiC", "host": "Ga", "guest": "Sr", "share": 0.2, "nitrogen": 0}, "what": "one periodic stack of amorphous Ga₀.₈Sr₀.₂O₁.₄ and 4H-SiC(0001), with two interfaces", "formula": "Ga36Sr9C120H24O75Si120", "method": "Quenched from the melt with the learned potential PET-MAD, and partly relaxed in r²SCAN with the channel's inner planes held. The barriers use this stack's line-up, HSE06 edges for the channel, and dielectric-dependent PBE0 edges for the vibrating glass. The channel is two mirrored halves, whose backs are capped with hydrogen and face each other across a gap.", "check_against_measurements": {"summary": "Barriers for holes were compared with 18 photoemission values from three groups, mostly of simple oxides on GaN. A change of insulator within one group's values was 0.63 eV off, against 1.03 eV for predicting no change, but among the metal oxides alone it was hardly better than predicting no change. Barriers for electrons failed the same check (1.6 eV off, no better than no change), and oxynitrides, the interface's own dipole and the other properties are unchecked.", "properties": {"barrier for holes": {"bar": "missed, with an error in a change of 0.63 eV, where 0.5 was allowed and predicting no change gives 1.03", "least_change_taken_as_resolved": "0.65 eV"}}, "failed": {"barrier for electrons": "an error in a change of 1.63 eV, against a bar of 0.50 and 1.60 for predicting no change"}}, "known_limit": "Against 12 measured cases on GaN and SiC, ten of this method's conduction edges were within about 0.8 eV, as often high as low. MgO's was about 3 eV too low, and that of an oxide of Al and Ti 1.5 eV too high. So a change in the barrier for electrons between insulators was no better than predicting none.", "caveats": ["By our own rule, a cell is partly crystallised if its cations' strongest Bragg peak is over half a perfect crystal's. Glassy ones have 0.15 to 0.4 of it, and some lie between.", "The hybrid's gaps of these glasses can miss those of real films by about 2 eV either way. Silica's is 9.9 eV against a measured 8.9 (Afanas'ev and Stesmans, 2000), and MgO's barriers on GaN are 2.3 eV for holes and 0.1 for electrons, against a measured 1.2 and 2.8 (Supardan and colleagues, 2019)."], "quench_ps": 13.8, "partly_crystallised": false, "strongest_bragg_peak_of_the_cations": 0.358, "barriers_ev": {"electrons": -0.638, "holes": 2.657}, "r2scan_gap_at_one_k_point_ev": 2.061, "largest_force_left_ev_angstrom": 0.102, "structure_from_learned_potential": {"lattice_angstrom": [[9.228, 5.328, 0.0], [-9.228, 5.328, 0.0], [0.0, 0.0, 44.983]], "sites_fractional": [["Si", 0.9996, 0.5031, 0.6097], ["Si", 0.1659, 0.8348, 0.6088], ["Si", 0.0008, 0.0056, 0.6097], ["Si", 0.1668, 0.3372, 0.6084], ["Si", 0.3303, 0.6687, 0.6088], ["Si", 0.3306, 0.1687, 0.6092], ["Si", 0.4996, 0.5071, 0.6094], ["Si", 0.6688, 0.8371, 0.6088], ["Si", 0.5007, 0.0039, 0.6077], ["Si", 0.6663, 0.334, 0.6102], ["Si", 0.8297, 0.6685, 0.6103], ["Si", 0.8321, 0.1703, 0.6083], ["C", 0.1647, 0.6688, 0.5949], ["C", 0.332, 0.0024, 0.595], ["C", 0.1663, 0.1703, 0.5951], ["C", 0.332, 0.5029, 0.5948], ["C", 0.4996, 0.8349, 0.5956], ["C", 0.499, 0.3369, 0.5966], ["C", 0.6659, 0.6698, 0.5947], ["C", 0.8343, 0.0041, 0.5952], ["C", 0.6668, 0.1691, 0.5943], ["C", 0.8328, 0.5023, 0.5961], ["C", 0.9994, 0.8366, 0.5964], ["C", 0.9997, 0.3366, 0.5954], ["Si", 0.166, 0.6669, 0.5532], ["Si", 0.3329, 0.0004, 0.5531], ["Si", 0.1666, 0.1672, 0.5532], ["Si", 0.3332, 0.5004, 0.5531], ["Si", 0.4999, 0.8333, 0.5534], ["Si", 0.5, 0.3341, 0.5539], ["Si", 0.6665, 0.667, 0.5532], ["Si", 0.8335, 0.0005, 0.5532], ["Si", 0.6668, 0.1672, 0.5529], ["Si", 0.8332, 0.5004, 0.5539], ["Si", 0.9997, 0.8338, 0.5538], ["Si", 0.9998, 0.334, 0.5533], ["C", 0.1667, 0.5, 0.5394], ["C", 0.3333, 0.8333, 0.5394], ["C", 0.1667, 1.0, 0.5394], ["C", 0.3333, 0.3333, 0.5394], ["C", 0.5, 0.6667, 0.5394], ["C", 0.5, 0.1667, 0.5394], ["C", 0.6667, 0.5, 0.5394], ["C", 0.8333, 0.8333, 0.5394], ["C", 0.6667, 1.0, 0.5394], ["C", 0.8333, 0.3333, 0.5394], ["C", 0.0, 0.6667, 0.5394], ["C", 0.0, 0.1667, 0.5394], ["Si", 0.1667, 0.5, 0.4973], ["Si", 0.3333, 0.8333, 0.4973], ["Si", 0.1667, 1.0, 0.4973], ["Si", 0.3333, 0.3333, 0.4973], ["Si", 0.5, 0.6667, 0.4973], ["Si", 0.5, 0.1667, 0.4973], ["Si", 0.6667, 0.5, 0.4973], ["Si", 0.8333, 0.8333, 0.4973], ["Si", 0.6667, 1.0, 0.4973], ["Si", 0.8333, 0.3333, 0.4973], ["Si", 0.0, 0.6667, 0.4973], ["Si", 0.0, 0.1667, 0.4973], ["C", 0.1667, 0.6667, 0.4832], ["C", 0.3333, 0.0, 0.4832], ["C", 0.1667, 0.1667, 0.4832], ["C", 0.3333, 0.5, 0.4832], ["C", 0.5, 0.8333, 0.4832], ["C", 0.5, 0.3333, 0.4832], ["C", 0.6667, 0.6667, 0.4832], ["C", 0.8333, 0.0, 0.4832], ["C", 0.6667, 0.1667, 0.4832], ["C", 0.8333, 0.5, 0.4832], ["C", 0.0, 0.8333, 0.4832], ["C", 0.0, 0.3333, 0.4832], ["Si", 0.1667, 0.6667, 0.4413], ["Si", 0.3333, 0.0, 0.4413], ["Si", 0.1667, 0.1667, 0.4413], ["Si", 0.3333, 0.5, 0.4413], ["Si", 0.5, 0.8333, 0.4413], ["Si", 0.5, 0.3333, 0.4413], ["Si", 0.6667, 0.6667, 0.4413], ["Si", 0.8333, 0.0, 0.4413], ["Si", 0.6667, 0.1667, 0.4413], ["Si", 0.8333, 0.5, 0.4413], ["Si", 0.0, 0.8333, 0.4413], ["Si", 0.0, 0.3333, 0.4413], ["C", 1.0, 0.5, 0.4274], ["C", 0.1667, 0.8333, 0.4274], ["C", 0.0, 0.0, 0.4274], ["C", 0.1667, 0.3333, 0.4274], ["C", 0.3333, 0.6667, 0.4274], ["C", 0.3333, 0.1667, 0.4274], ["C", 0.5, 0.5, 0.4274], ["C", 0.6667, 0.8333, 0.4274], ["C", 0.5, 1.0, 0.4274], ["C", 0.6667, 0.3333, 0.4274], ["C", 0.8333, 0.6667, 0.4274], ["C", 0.8333, 0.1667, 0.4274], ["Si", 1.0, 0.5, 0.3853], ["Si", 0.1667, 0.8333, 0.3853], ["Si", 0.0, 0.0, 0.3853], ["Si", 0.1667, 0.3333, 0.3853], ["Si", 0.3333, 0.6667, 0.3853], ["Si", 0.3333, 0.1667, 0.3853], ["Si", 0.5, 0.5, 0.3853], ["Si", 0.6667, 0.8333, 0.3853], ["Si", 0.5, 1.0, 0.3853], ["Si", 0.6667, 0.3333, 0.3853], ["Si", 0.8333, 0.6667, 0.3853], ["Si", 0.8333, 0.1667, 0.3853], ["C", 0.1667, 0.6667, 0.3713], ["C", 0.3333, 0.0, 0.3713], ["C", 0.1667, 0.1667, 0.3713], ["C", 0.3333, 0.5, 0.3713], ["C", 0.5, 0.8333, 0.3713], ["C", 0.5, 0.3333, 0.3713], ["C", 0.6667, 0.6667, 0.3713], ["C", 0.8333, 0.0, 0.3713], ["C", 0.6667, 0.1667, 0.3713], ["C", 0.8333, 0.5, 0.3713], ["C", 0.0, 0.8333, 0.3713], ["C", 0.0, 0.3333, 0.3713], ["H", 0.1667, 0.6667, 0.3475], ["H", 0.3333, 0.0, 0.3475], ["H", 0.1667, 0.1667, 0.3475], ["H", 0.3333, 0.5, 0.3475], ["H", 0.5, 0.8333, 0.3475], ["H", 0.5, 0.3333, 0.3475], ["H", 0.6667, 0.6667, 0.3475], ["H", 0.8333, 0.0, 0.3475], ["H", 0.6667, 0.1667, 0.3475], ["H", 0.8333, 0.5, 0.3475], ["H", 0.0, 0.8333, 0.3475], ["H", 0.0, 0.3333, 0.3475], ["Si", 0.0001, 0.5024, 0.0012], ["Si", 0.1634, 0.8332, 1.0], ["Si", 0.0001, 0.0017, 0.0004], ["Si", 0.1683, 0.3348, 0.0008], ["Si", 0.3303, 0.6654, 0.9992], ["Si", 0.333, 0.1677, 0.0008], ["Si", 0.4956, 0.4972, 0.9987], ["Si", 0.6655, 0.8358, 0.9981], ["Si", 0.5031, 0.0029, 0.9986], ["Si", 0.668, 0.3336, 0.9997], ["Si", 0.8327, 0.6667, 0.9992], ["Si", 0.8337, 0.1698, 0.0008], ["C", 0.1657, 0.6686, 0.0142], ["C", 0.3338, 0.9998, 0.0129], ["C", 0.1668, 0.1678, 0.0145], ["C", 0.3328, 0.5006, 0.0142], ["C", 0.4987, 0.8343, 0.0127], ["C", 0.501, 0.3336, 0.0137], ["C", 0.6646, 0.667, 0.0122], ["C", 0.8328, 0.0015, 0.0135], ["C", 0.667, 0.1677, 0.0143], ["C", 0.8324, 0.5004, 0.0141], ["C", 0.9981, 0.8343, 0.0141], ["C", 0.0011, 0.3352, 0.0141], ["Si", 0.1666, 0.6672, 0.056], ["Si", 0.3336, 0.9997, 0.0555], ["Si", 0.1668, 0.167, 0.0562], ["Si", 0.3335, 0.5002, 0.0559], ["Si", 0.4998, 0.8336, 0.0552], ["Si", 0.5004, 0.3336, 0.0557], ["Si", 0.6661, 0.6668, 0.055], ["Si", 0.8329, 0.9999, 0.0557], ["Si", 0.6665, 0.1666, 0.056], ["Si", 0.8329, 0.5, 0.056], ["Si", 0.9995, 0.8334, 0.0559], ["Si", 0.0003, 0.3337, 0.0562], ["C", 0.1667, 0.5, 0.0698], ["C", 0.3333, 0.8333, 0.0698], ["C", 0.1667, 1.0, 0.0698], ["C", 0.3333, 0.3333, 0.0698], ["C", 0.5, 0.6667, 0.0698], ["C", 0.5, 0.1667, 0.0698], ["C", 0.6667, 0.5, 0.0698], ["C", 0.8333, 0.8333, 0.0698], ["C", 0.6667, 1.0, 0.0698], ["C", 0.8333, 0.3333, 0.0698], ["C", 0.0, 0.6667, 0.0698], ["C", 0.0, 0.1667, 0.0698], ["Si", 0.1667, 0.5, 0.1119], ["Si", 0.3333, 0.8333, 0.1119], ["Si", 0.1667, 1.0, 0.1119], ["Si", 0.3333, 0.3333, 0.1119], ["Si", 0.5, 0.6667, 0.1119], ["Si", 0.5, 0.1667, 0.1119], ["Si", 0.6667, 0.5, 0.1119], ["Si", 0.8333, 0.8333, 0.1119], ["Si", 0.6667, 1.0, 0.1119], ["Si", 0.8333, 0.3333, 0.1119], ["Si", 0.0, 0.6667, 0.1119], ["Si", 0.0, 0.1667, 0.1119], ["C", 0.1667, 0.6667, 0.126], ["C", 0.3333, 0.0, 0.126], ["C", 0.1667, 0.1667, 0.126], ["C", 0.3333, 0.5, 0.126], ["C", 0.5, 0.8333, 0.126], ["C", 0.5, 0.3333, 0.126], ["C", 0.6667, 0.6667, 0.126], ["C", 0.8333, 0.0, 0.126], ["C", 0.6667, 0.1667, 0.126], ["C", 0.8333, 0.5, 0.126], ["C", 0.0, 0.8333, 0.126], ["C", 0.0, 0.3333, 0.126], ["Si", 0.1667, 0.6667, 0.1679], ["Si", 0.3333, 0.0, 0.1679], ["Si", 0.1667, 0.1667, 0.1679], ["Si", 0.3333, 0.5, 0.1679], ["Si", 0.5, 0.8333, 0.1679], ["Si", 0.5, 0.3333, 0.1679], ["Si", 0.6667, 0.6667, 0.1679], ["Si", 0.8333, 0.0, 0.1679], ["Si", 0.6667, 0.1667, 0.1679], ["Si", 0.8333, 0.5, 0.1679], ["Si", 0.0, 0.8333, 0.1679], ["Si", 0.0, 0.3333, 0.1679], ["C", 1.0, 0.5, 0.1818], ["C", 0.1667, 0.8333, 0.1818], ["C", 0.0, 0.0, 0.1818], ["C", 0.1667, 0.3333, 0.1818], ["C", 0.3333, 0.6667, 0.1818], ["C", 0.3333, 0.1667, 0.1818], ["C", 0.5, 0.5, 0.1818], ["C", 0.6667, 0.8333, 0.1818], ["C", 0.5, 1.0, 0.1818], ["C", 0.6667, 0.3333, 0.1818], ["C", 0.8333, 0.6667, 0.1818], ["C", 0.8333, 0.1667, 0.1818], ["Si", 1.0, 0.5, 0.2239], ["Si", 0.1667, 0.8333, 0.2239], ["Si", 0.0, 0.0, 0.2239], ["Si", 0.1667, 0.3333, 0.2239], ["Si", 0.3333, 0.6667, 0.2239], ["Si", 0.3333, 0.1667, 0.2239], ["Si", 0.5, 0.5, 0.2239], ["Si", 0.6667, 0.8333, 0.2239], ["Si", 0.5, 1.0, 0.2239], ["Si", 0.6667, 0.3333, 0.2239], ["Si", 0.8333, 0.6667, 0.2239], ["Si", 0.8333, 0.1667, 0.2239], ["C", 0.1667, 0.6667, 0.2379], ["C", 0.3333, 0.0, 0.2379], ["C", 0.1667, 0.1667, 0.2379], ["C", 0.3333, 0.5, 0.2379], ["C", 0.5, 0.8333, 0.2379], ["C", 0.5, 0.3333, 0.2379], ["C", 0.6667, 0.6667, 0.2379], ["C", 0.8333, 0.0, 0.2379], ["C", 0.6667, 0.1667, 0.2379], ["C", 0.8333, 0.5, 0.2379], ["C", 0.0, 0.8333, 0.2379], ["C", 0.0, 0.3333, 0.2379], ["H", 0.1667, 0.6667, 0.2617], ["H", 0.3333, 0.0, 0.2617], ["H", 0.1667, 0.1667, 0.2617], ["H", 0.3333, 0.5, 0.2617], ["H", 0.5, 0.8333, 0.2617], ["H", 0.5, 0.3333, 0.2617], ["H", 0.6667, 0.6667, 0.2617], ["H", 0.8333, 0.0, 0.2617], ["H", 0.6667, 0.1667, 0.2617], ["H", 0.8333, 0.5, 0.2617], ["H", 0.0, 0.8333, 0.2617], ["H", 0.0, 0.3333, 0.2617], ["O", 0.7941, 0.5195, 0.7449], ["Sr", 0.8197, 0.174, 0.7343], ["O", 0.8361, 0.0421, 0.9147], ["O", 0.298, 0.9552, 0.7554], ["O", 0.8387, 0.1785, 0.9638], ["O", 0.0224, 0.9636, 0.8574], ["Ga", 0.6073, 0.4107, 0.7617], ["O", 0.6677, 0.847, 0.9619], ["O", 0.8759, 0.5079, 0.9141], ["O", 0.0108, 0.0151, 0.9639], ["Ga", 0.5131, 0.8728, 0.8701], ["O", 0.3222, 0.0092, 0.9206], ["Ga", 0.0137, 0.5272, 0.8826], ["O", 0.3258, 0.8403, 0.693], ["O", 0.0209, 0.1299, 0.8127], ["Ga", 0.8226, 0.5108, 0.7036], ["Ga", 0.6594, 0.1745, 0.6695], ["O", 0.8305, 0.1741, 0.6455], ["Ga", 0.1829, 0.5098, 0.9388], ["Ga", 0.3189, 0.8417, 0.9095], ["Ga", 0.6971, 0.2095, 0.8742], ["O", 0.0629, 0.2773, 0.7547], ["O", 0.5249, 0.8576, 0.7448], ["O", 0.3154, 0.661, 0.6452], ["O", 0.7203, 0.8605, 0.8153], ["O", 0.0127, 0.5055, 0.6465], ["O", 0.9943, 0.18, 0.6897], ["O", 0.0051, 0.684, 0.6987], ["O", 0.2675, 0.4436, 0.8004], ["Ga", 0.6831, 0.0158, 0.8147], ["O", 0.749, 0.6947, 0.8714], ["O", 0.1465, 0.8309, 0.9634], ["O", 0.3085, 0.1497, 0.6459], ["O", 0.4823, 0.6912, 0.8575], ["Sr", 0.3189, 0.1293, 0.8727], ["O", 0.4717, 0.306, 0.9145], ["Ga", 0.1497, 0.9941, 0.9383], ["Ga", 0.3809, 0.3853, 0.8202], ["Ga", 0.3268, 0.5186, 0.8748], ["O", 0.8234, 0.8463, 0.6934], ["O", 0.3302, 0.1671, 0.9641], ["O", 0.9882, 0.8896, 0.7445], ["Ga", 0.9926, 0.6685, 0.9397], ["O", 0.6463, 0.3125, 0.7883], ["Ga", 0.674, 0.6798, 0.6691], ["O", 0.6573, 0.5182, 0.6928], ["O", 0.3113, 0.3609, 0.6937], ["O", 0.3147, 0.6541, 0.9637], ["Ga", 0.951, 0.7857, 0.8758], ["Ga", 0.1904, 0.5546, 0.816], ["O", 0.5731, 0.2358, 0.8502], ["Ga", 0.5018, 0.178, 0.9381], ["Sr", 0.1669, 0.1226, 0.7678], ["Ga", 0.5068, 0.1741, 0.8118], ["O", 0.5766, 0.5271, 0.8164], ["O", 0.1753, 0.5317, 0.8578], ["Ga", 0.9348, 0.9315, 0.8207], ["Ga", 0.8385, 0.3436, 0.9375], ["O", 0.6856, 0.8459, 0.6452], ["O", 0.0033, 0.4475, 0.8016], ["Ga", 0.0005, 0.8619, 0.705], ["Ga", 0.4835, 0.4174, 0.7119], ["O", 0.6729, 0.3247, 0.9629], ["Ga", 0.9944, 0.1636, 0.9389], ["Ga", 0.0006, 0.3524, 0.6732], ["Ga", 0.337, 0.9982, 0.6658], ["Sr", 0.7304, 0.7652, 0.7589], ["Ga", 0.5027, 0.8477, 0.7025], ["O", 0.3488, 0.2006, 0.8095], ["O", 0.6684, 0.1832, 0.9151], ["O", 0.4374, 0.2607, 0.7388], ["Sr", 0.802, 0.4881, 0.8281], ["O", 0.3112, 0.3543, 0.8586], ["O", 0.8379, 0.6619, 0.9631], ["O", 0.4965, 0.5318, 0.6455], ["O", 0.1913, 0.0292, 0.6966], ["Sr", 0.2773, 0.5142, 0.7463], ["O", 0.4882, 0.1311, 0.6925], ["Ga", 0.4039, 0.8762, 0.7718], ["O", 0.1584, 0.164, 0.9179], ["O", 0.3546, 0.8932, 0.8689], ["Sr", 0.0034, 0.1891, 0.8716], ["O", 0.6659, 0.3196, 0.6457], ["O", 0.683, 0.0359, 0.8562], ["O", 0.5225, 0.0223, 0.9619], ["O", 0.9077, 0.77, 0.8017], ["O", 0.1614, 0.6548, 0.9146], ["O", 0.0115, 0.8258, 0.9151], ["O", 0.5233, 0.5212, 0.749], ["O", 0.8166, 0.6693, 0.6458], ["Sr", 0.6588, 0.6544, 0.9267], ["O", 0.9995, 0.5044, 0.9643], ["Ga", 0.9919, 0.2703, 0.7923], ["Ga", 0.8345, 0.0065, 0.6701], ["O", 0.1782, 0.8341, 0.6459], ["O", 0.2606, 0.6973, 0.7853], ["O", 0.3263, 0.4922, 0.9148], ["O", 0.0046, 0.0265, 0.6463], ["O", 0.1654, 0.5161, 0.6925], ["Ga", 0.3367, 0.5264, 0.6698], ["Ga", 0.6407, 0.6891, 0.8397], ["Ga", 0.6663, 0.9924, 0.9365], ["O", 0.481, 0.4824, 0.9628], ["O", 0.0002, 0.6612, 0.859], ["O", 0.7936, 0.141, 0.787], ["O", 0.0146, 0.3478, 0.9199], ["O", 0.168, 0.3328, 0.9637], ["O", 0.8304, 0.3403, 0.6945], ["Ga", 0.3382, 0.3341, 0.9358], ["O", 0.5094, 0.8587, 0.9116], ["O", 0.6765, 0.0188, 0.6912], ["Sr", 0.0385, 0.7089, 0.7664], ["O", 0.1714, 0.342, 0.6456], ["Ga", 0.3629, 0.074, 0.7234], ["Ga", 0.1687, 0.1814, 0.672], ["Ga", 0.1602, 0.6766, 0.6733], ["O", 0.4977, 0.6728, 0.6935], ["O", 0.5007, 0.0149, 0.644], ["O", 0.5016, 0.9952, 0.8043], ["O", 0.8806, 0.345, 0.8638]]}, "structure_after_r2scan": {"lattice_angstrom": [[9.228, 5.328, 0.0], [-9.228, 5.328, 0.0], [0.0, 0.0, 44.983]], "sites_fractional": [["Si", 0.9999, 0.5001, 0.6097], ["Si", 0.1665, 0.8316, 0.6089], ["Si", 0.0012, 0.0022, 0.6096], ["Si", 0.1671, 0.334, 0.6084], ["Si", 0.3309, 0.6656, 0.609], ["Si", 0.3309, 0.1655, 0.6093], ["Si", 0.4998, 0.5036, 0.6092], ["Si", 0.669, 0.8337, 0.6088], ["Si", 0.5013, 0.0008, 0.6075], ["Si", 0.6668, 0.3309, 0.6105], ["Si", 0.8301, 0.6653, 0.6103], ["Si", 0.8324, 0.1668, 0.6082], ["C", 0.1653, 0.6661, 0.595], ["C", 0.3326, 0.9998, 0.5951], ["C", 0.1668, 0.1676, 0.5951], ["C", 0.3322, 0.5001, 0.5949], ["C", 0.4999, 0.8321, 0.5957], ["C", 0.4995, 0.334, 0.5968], ["C", 0.6663, 0.6669, 0.5948], ["C", 0.8344, 0.001, 0.5952], ["C", 0.6673, 0.1665, 0.5944], ["C", 0.8331, 0.4996, 0.5962], ["C", 0.9999, 0.8337, 0.5965], ["C", 0.9999, 0.3336, 0.5955], ["Si", 0.166, 0.6664, 0.5532], ["Si", 0.3329, 1.0, 0.5532], ["Si", 0.1667, 0.1668, 0.5532], ["Si", 0.3332, 0.5, 0.5531], ["Si", 0.5, 0.8327, 0.5534], ["Si", 0.5001, 0.3336, 0.5539], ["Si", 0.6666, 0.6665, 0.5533], ["Si", 0.8335, 0.0, 0.5532], ["Si", 0.667, 0.1668, 0.553], ["Si", 0.8332, 0.4999, 0.5539], ["Si", 0.9998, 0.8333, 0.5538], ["Si", 0.9998, 0.3335, 0.5533], ["C", 0.1667, 0.5, 0.5394], ["C", 0.3333, 0.8333, 0.5394], ["C", 0.1667, 1.0, 0.5394], ["C", 0.3333, 0.3333, 0.5394], ["C", 0.5, 0.6667, 0.5394], ["C", 0.5, 0.1667, 0.5394], ["C", 0.6667, 0.5, 0.5394], ["C", 0.8333, 0.8333, 0.5394], ["C", 0.6667, 1.0, 0.5394], ["C", 0.8333, 0.3333, 0.5394], ["C", 0.0, 0.6667, 0.5394], ["C", 0.0, 0.1667, 0.5394], ["Si", 0.1667, 0.5, 0.4973], ["Si", 0.3333, 0.8333, 0.4973], ["Si", 0.1667, 1.0, 0.4973], ["Si", 0.3333, 0.3333, 0.4973], ["Si", 0.5, 0.6667, 0.4973], ["Si", 0.5, 0.1667, 0.4973], ["Si", 0.6667, 0.5, 0.4973], ["Si", 0.8333, 0.8333, 0.4973], ["Si", 0.6667, 1.0, 0.4973], ["Si", 0.8333, 0.3333, 0.4973], ["Si", 0.0, 0.6667, 0.4973], ["Si", 0.0, 0.1667, 0.4973], ["C", 0.1667, 0.6667, 0.4832], ["C", 0.3333, 0.0, 0.4832], ["C", 0.1667, 0.1667, 0.4832], ["C", 0.3333, 0.5, 0.4832], ["C", 0.5, 0.8333, 0.4832], ["C", 0.5, 0.3333, 0.4832], ["C", 0.6667, 0.6667, 0.4832], ["C", 0.8333, 0.0, 0.4832], ["C", 0.6667, 0.1667, 0.4832], ["C", 0.8333, 0.5, 0.4832], ["C", 0.0, 0.8333, 0.4832], ["C", 0.0, 0.3333, 0.4832], ["Si", 0.1667, 0.6667, 0.4413], ["Si", 0.3333, 0.0, 0.4413], ["Si", 0.1667, 0.1667, 0.4413], ["Si", 0.3333, 0.5, 0.4413], ["Si", 0.5, 0.8333, 0.4413], ["Si", 0.5, 0.3333, 0.4413], ["Si", 0.6667, 0.6667, 0.4413], ["Si", 0.8333, 0.0, 0.4413], ["Si", 0.6667, 0.1667, 0.4413], ["Si", 0.8333, 0.5, 0.4413], ["Si", 0.0, 0.8333, 0.4413], ["Si", 0.0, 0.3333, 0.4413], ["C", 1.0, 0.5, 0.4274], ["C", 0.1667, 0.8333, 0.4274], ["C", 0.0, 0.0, 0.4274], ["C", 0.1667, 0.3333, 0.4274], ["C", 0.3333, 0.6667, 0.4274], ["C", 0.3333, 0.1667, 0.4274], ["C", 0.5, 0.5, 0.4274], ["C", 0.6667, 0.8333, 0.4274], ["C", 0.5, 1.0, 0.4274], ["C", 0.6667, 0.3333, 0.4274], ["C", 0.8333, 0.6667, 0.4274], ["C", 0.8333, 0.1667, 0.4274], ["Si", 1.0, 0.5, 0.3853], ["Si", 0.1667, 0.8333, 0.3853], ["Si", 0.0, 0.0, 0.3853], ["Si", 0.1667, 0.3333, 0.3853], ["Si", 0.3333, 0.6667, 0.3853], ["Si", 0.3333, 0.1667, 0.3853], ["Si", 0.5, 0.5, 0.3853], ["Si", 0.6667, 0.8333, 0.3853], ["Si", 0.5, 1.0, 0.3853], ["Si", 0.6667, 0.3333, 0.3853], ["Si", 0.8333, 0.6667, 0.3853], ["Si", 0.8333, 0.1667, 0.3853], ["C", 0.1667, 0.6667, 0.3713], ["C", 0.3333, 0.0, 0.3713], ["C", 0.1667, 0.1667, 0.3713], ["C", 0.3333, 0.5, 0.3713], ["C", 0.5, 0.8333, 0.3713], ["C", 0.5, 0.3333, 0.3713], ["C", 0.6667, 0.6667, 0.3713], ["C", 0.8333, 0.0, 0.3713], ["C", 0.6667, 0.1667, 0.3713], ["C", 0.8333, 0.5, 0.3713], ["C", 0.0, 0.8333, 0.3713], ["C", 0.0, 0.3333, 0.3713], ["H", 0.1667, 0.6667, 0.3475], ["H", 0.3333, 0.0, 0.3475], ["H", 0.1667, 0.1667, 0.3475], ["H", 0.3333, 0.5, 0.3475], ["H", 0.5, 0.8333, 0.3475], ["H", 0.5, 0.3333, 0.3475], ["H", 0.6667, 0.6667, 0.3475], ["H", 0.8333, 0.0, 0.3475], ["H", 0.6667, 0.1667, 0.3475], ["H", 0.8333, 0.5, 0.3475], ["H", 0.0, 0.8333, 0.3475], ["H", 0.0, 0.3333, 0.3475], ["Si", 0.0004, 0.5003, 0.0015], ["Si", 0.1638, 0.831, 0.0003], ["Si", 0.0007, 0.9996, 0.0007], ["Si", 0.1685, 0.3327, 0.001], ["Si", 0.3308, 0.6634, 0.9994], ["Si", 0.3334, 0.1654, 0.001], ["Si", 0.4961, 0.4949, 0.9989], ["Si", 0.6661, 0.8342, 0.9986], ["Si", 0.5033, 0.0007, 0.9991], ["Si", 0.6684, 0.3315, 0.9998], ["Si", 0.8331, 0.6647, 0.9992], ["Si", 0.8342, 0.1678, 0.0011], ["C", 0.1664, 0.6667, 0.0143], ["C", 0.3339, 0.998, 0.0131], ["C", 0.1674, 0.1661, 0.0145], ["C", 0.3334, 0.4988, 0.0142], ["C", 0.4989, 0.8322, 0.0129], ["C", 0.5013, 0.3317, 0.0137], ["C", 0.6651, 0.6652, 0.0121], ["C", 0.8336, 1.0, 0.0136], ["C", 0.6676, 0.166, 0.0144], ["C", 0.8328, 0.4987, 0.014], ["C", 0.9984, 0.8324, 0.0141], ["C", 0.0015, 0.3335, 0.0142], ["Si", 0.1667, 0.6669, 0.056], ["Si", 0.3336, 0.9993, 0.0556], ["Si", 0.1669, 0.1667, 0.0562], ["Si", 0.3335, 0.4999, 0.0559], ["Si", 0.4996, 0.8331, 0.0553], ["Si", 0.5005, 0.3332, 0.0557], ["Si", 0.6661, 0.6663, 0.0551], ["Si", 0.8331, 0.9997, 0.0558], ["Si", 0.6666, 0.1664, 0.056], ["Si", 0.8329, 0.4997, 0.0559], ["Si", 0.9994, 0.833, 0.0559], ["Si", 0.0003, 0.3334, 0.0562], ["C", 0.1667, 0.5, 0.0698], ["C", 0.3333, 0.8333, 0.0698], ["C", 0.1667, 1.0, 0.0698], ["C", 0.3333, 0.3333, 0.0698], ["C", 0.5, 0.6667, 0.0698], ["C", 0.5, 0.1667, 0.0698], ["C", 0.6667, 0.5, 0.0698], ["C", 0.8333, 0.8333, 0.0698], ["C", 0.6667, 1.0, 0.0698], ["C", 0.8333, 0.3333, 0.0698], ["C", 0.0, 0.6667, 0.0698], ["C", 0.0, 0.1667, 0.0698], ["Si", 0.1667, 0.5, 0.1119], ["Si", 0.3333, 0.8333, 0.1119], ["Si", 0.1667, 1.0, 0.1119], ["Si", 0.3333, 0.3333, 0.1119], ["Si", 0.5, 0.6667, 0.1119], ["Si", 0.5, 0.1667, 0.1119], ["Si", 0.6667, 0.5, 0.1119], ["Si", 0.8333, 0.8333, 0.1119], ["Si", 0.6667, 1.0, 0.1119], ["Si", 0.8333, 0.3333, 0.1119], ["Si", 0.0, 0.6667, 0.1119], ["Si", 0.0, 0.1667, 0.1119], ["C", 0.1667, 0.6667, 0.126], ["C", 0.3333, 0.0, 0.126], ["C", 0.1667, 0.1667, 0.126], ["C", 0.3333, 0.5, 0.126], ["C", 0.5, 0.8333, 0.126], ["C", 0.5, 0.3333, 0.126], ["C", 0.6667, 0.6667, 0.126], ["C", 0.8333, 0.0, 0.126], ["C", 0.6667, 0.1667, 0.126], ["C", 0.8333, 0.5, 0.126], ["C", 0.0, 0.8333, 0.126], ["C", 0.0, 0.3333, 0.126], ["Si", 0.1667, 0.6667, 0.1679], ["Si", 0.3333, 0.0, 0.1679], ["Si", 0.1667, 0.1667, 0.1679], ["Si", 0.3333, 0.5, 0.1679], ["Si", 0.5, 0.8333, 0.1679], ["Si", 0.5, 0.3333, 0.1679], ["Si", 0.6667, 0.6667, 0.1679], ["Si", 0.8333, 0.0, 0.1679], ["Si", 0.6667, 0.1667, 0.1679], ["Si", 0.8333, 0.5, 0.1679], ["Si", 0.0, 0.8333, 0.1679], ["Si", 0.0, 0.3333, 0.1679], ["C", 1.0, 0.5, 0.1818], ["C", 0.1667, 0.8333, 0.1818], ["C", 0.0, 0.0, 0.1818], ["C", 0.1667, 0.3333, 0.1818], ["C", 0.3333, 0.6667, 0.1818], ["C", 0.3333, 0.1667, 0.1818], ["C", 0.5, 0.5, 0.1818], ["C", 0.6667, 0.8333, 0.1818], ["C", 0.5, 1.0, 0.1818], ["C", 0.6667, 0.3333, 0.1818], ["C", 0.8333, 0.6667, 0.1818], ["C", 0.8333, 0.1667, 0.1818], ["Si", 1.0, 0.5, 0.2239], ["Si", 0.1667, 0.8333, 0.2239], ["Si", 0.0, 0.0, 0.2239], ["Si", 0.1667, 0.3333, 0.2239], ["Si", 0.3333, 0.6667, 0.2239], ["Si", 0.3333, 0.1667, 0.2239], ["Si", 0.5, 0.5, 0.2239], ["Si", 0.6667, 0.8333, 0.2239], ["Si", 0.5, 1.0, 0.2239], ["Si", 0.6667, 0.3333, 0.2239], ["Si", 0.8333, 0.6667, 0.2239], ["Si", 0.8333, 0.1667, 0.2239], ["C", 0.1667, 0.6667, 0.2379], ["C", 0.3333, 0.0, 0.2379], ["C", 0.1667, 0.1667, 0.2379], ["C", 0.3333, 0.5, 0.2379], ["C", 0.5, 0.8333, 0.2379], ["C", 0.5, 0.3333, 0.2379], ["C", 0.6667, 0.6667, 0.2379], ["C", 0.8333, 0.0, 0.2379], ["C", 0.6667, 0.1667, 0.2379], ["C", 0.8333, 0.5, 0.2379], ["C", 0.0, 0.8333, 0.2379], ["C", 0.0, 0.3333, 0.2379], ["H", 0.1667, 0.6667, 0.2617], ["H", 0.3333, 0.0, 0.2617], ["H", 0.1667, 0.1667, 0.2617], ["H", 0.3333, 0.5, 0.2617], ["H", 0.5, 0.8333, 0.2617], ["H", 0.5, 0.3333, 0.2617], ["H", 0.6667, 0.6667, 0.2617], ["H", 0.8333, 0.0, 0.2617], ["H", 0.6667, 0.1667, 0.2617], ["H", 0.8333, 0.5, 0.2617], ["H", 0.0, 0.8333, 0.2617], ["H", 0.0, 0.3333, 0.2617], ["O", 0.7976, 0.4986, 0.7438], ["Sr", 0.8324, 0.1674, 0.7334], ["O", 0.8395, 0.0381, 0.9151], ["O", 0.2992, 0.9417, 0.7554], ["O", 0.8406, 0.1757, 0.9638], ["O", 0.0273, 0.9502, 0.8576], ["Ga", 0.6116, 0.3914, 0.7606], ["O", 0.6696, 0.8459, 0.9624], ["O", 0.8777, 0.5008, 0.9143], ["O", 0.0125, 0.0112, 0.964], ["Ga", 0.5166, 0.861, 0.8708], ["O", 0.3244, 0.0008, 0.9209], ["Ga", 0.0162, 0.5138, 0.8836], ["O", 0.3284, 0.8343, 0.6931], ["O", 0.0255, 0.1152, 0.8132], ["Ga", 0.825, 0.5002, 0.7023], ["Ga", 0.6615, 0.1672, 0.6691], ["O", 0.8316, 0.1679, 0.6456], ["Ga", 0.1868, 0.5043, 0.939], ["Ga", 0.3225, 0.8333, 0.9101], ["Ga", 0.7002, 0.1953, 0.8746], ["O", 0.0711, 0.2641, 0.7554], ["O", 0.5176, 0.8361, 0.7448], ["O", 0.3164, 0.6549, 0.6455], ["O", 0.7219, 0.8445, 0.8162], ["O", 0.0146, 0.5005, 0.6465], ["O", 0.9969, 0.1721, 0.6897], ["O", 0.0073, 0.6745, 0.6983], ["O", 0.2826, 0.44, 0.8008], ["Ga", 0.684, 0.9987, 0.8147], ["O", 0.7539, 0.6884, 0.873], ["O", 0.1468, 0.8262, 0.9637], ["O", 0.3086, 0.144, 0.6461], ["O", 0.4867, 0.679, 0.859], ["Sr", 0.323, 0.12, 0.8732], ["O", 0.4732, 0.2969, 0.9146], ["Ga", 0.1516, 0.9873, 0.9387], ["Ga", 0.3881, 0.3735, 0.8207], ["Ga", 0.3284, 0.5056, 0.875], ["O", 0.8252, 0.8385, 0.6932], ["O", 0.3312, 0.1626, 0.9642], ["O", 0.9877, 0.8748, 0.7442], ["Ga", 0.992, 0.6617, 0.9403], ["O", 0.6495, 0.2972, 0.7885], ["Ga", 0.6741, 0.6719, 0.669], ["O", 0.6599, 0.5104, 0.6927], ["O", 0.3146, 0.3516, 0.6936], ["O", 0.3163, 0.6507, 0.9637], ["Ga", 0.9551, 0.773, 0.8763], ["Ga", 0.192, 0.5376, 0.8162], ["O", 0.5758, 0.2198, 0.8504], ["Ga", 0.5037, 0.171, 0.9386], ["Sr", 0.1722, 0.1069, 0.768], ["Ga", 0.5098, 0.1594, 0.812], ["O", 0.5844, 0.5134, 0.8184], ["O", 0.1772, 0.5181, 0.8579], ["Ga", 0.9379, 0.9169, 0.8212], ["Ga", 0.8401, 0.3389, 0.9382], ["O", 0.6865, 0.84, 0.6454], ["O", 0.0049, 0.4248, 0.8023], ["Ga", 0.0011, 0.8512, 0.7046], ["Ga", 0.486, 0.4019, 0.7116], ["O", 0.6736, 0.3206, 0.963], ["Ga", 0.9981, 0.1597, 0.9395], ["Ga", 0.0039, 0.3449, 0.6722], ["Ga", 0.3391, 0.9932, 0.6653], ["Sr", 0.7309, 0.7514, 0.7599], ["Ga", 0.504, 0.8379, 0.7025], ["O", 0.353, 0.1877, 0.8098], ["O", 0.6706, 0.1749, 0.9155], ["O", 0.44, 0.2443, 0.7384], ["Sr", 0.8053, 0.471, 0.8286], ["O", 0.3135, 0.3419, 0.8588], ["O", 0.8377, 0.6585, 0.963], ["O", 0.4968, 0.5258, 0.6455], ["O", 0.1924, 0.019, 0.6968], ["Sr", 0.2848, 0.5029, 0.7468], ["O", 0.4908, 0.1244, 0.6921], ["Ga", 0.4014, 0.8599, 0.7722], ["O", 0.1604, 0.1575, 0.918], ["O", 0.3589, 0.8826, 0.8695], ["Sr", 0.0062, 0.1746, 0.8722], ["O", 0.6668, 0.3139, 0.646], ["O", 0.686, 0.0229, 0.8561], ["O", 0.5229, 0.0185, 0.9623], ["O", 0.9109, 0.7574, 0.8015], ["O", 0.165, 0.6466, 0.9147], ["O", 0.0168, 0.8188, 0.9153], ["O", 0.5288, 0.5052, 0.7489], ["O", 0.817, 0.6635, 0.6459], ["Sr", 0.6563, 0.6566, 0.9276], ["O", 1.0, 0.5005, 0.9645], ["Ga", 0.9915, 0.2492, 0.7924], ["Ga", 0.8353, 0.998, 0.6698], ["O", 0.1807, 0.8291, 0.646], ["O", 0.2569, 0.6817, 0.7857], ["O", 0.3289, 0.4837, 0.9151], ["O", 0.0052, 0.0212, 0.6464], ["O", 0.1678, 0.508, 0.6924], ["Ga", 0.3385, 0.5185, 0.6697], ["Ga", 0.6444, 0.6757, 0.8411], ["Ga", 0.6699, 0.9909, 0.937], ["O", 0.4823, 0.4778, 0.9628], ["O", 0.0002, 0.6455, 0.8595], ["O", 0.795, 0.1165, 0.7858], ["O", 0.0173, 0.344, 0.9198], ["O", 0.1678, 0.3286, 0.9638], ["O", 0.8337, 0.3306, 0.6938], ["Ga", 0.3417, 0.3272, 0.9362], ["O", 0.5145, 0.8527, 0.9123], ["O", 0.6776, 0.0098, 0.6917], ["Sr", 0.038, 0.6942, 0.7658], ["O", 0.1709, 0.3364, 0.6458], ["Ga", 0.3637, 0.0569, 0.7228], ["Ga", 0.1701, 0.1738, 0.6718], ["Ga", 0.1634, 0.6696, 0.6727], ["O", 0.4997, 0.6641, 0.6934], ["O", 0.5023, 0.0098, 0.6439], ["O", 0.5029, 0.9798, 0.8043], ["O", 0.8829, 0.3315, 0.8644]]}, "definitions": "The barrier for holes is the channel's valence edge less the insulator's, and that for electrons is the insulator's conduction edge less the channel's. By our own rule, the glass's valence edge passes over one filled level for every 20 anions, which in oxides usually puts it 0.2 to 0.7 eV under the highest, and with nitrogen can put it further. Its conduction edge passes over up to as many empty levels that are spread over fewer than ten atoms.", "run_times": ["r²SCAN and HSE06 on the channel's crystal (8 atoms): 8 s on 16 vCPUs (Intel Xeon).", "melt, quench and vibrations of the glass with PET-MAD, 6 runs (120 atoms): 3,420 to 3,560 s each on 4 vCPUs (AMD EPYC).", "r²SCAN relaxation of the glass in the DFT code, 6 runs (120 atoms): 211 to 1,237 s each on 16 vCPUs (AMD EPYC).", "levels of the glass in the DFT code, once with HSE06 and twice with dielectric-dependent PBE0, 6 runs (120 atoms): 498 to 1,607 s each on 16 vCPUs (AMD EPYC, Intel Xeon).", "melt and quench of the insulator on the channel with PET-MAD, 10 runs (288 atoms): 855 to 1,769 s each on 16 vCPUs (AMD EPYC, Intel Xeon).", "r²SCAN relaxation of the stack in the DFT code, 10 runs (384 atoms): 223 to 893 s each on 16 vCPUs (AMD EPYC, Intel Xeon)."]}